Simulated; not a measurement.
{"formula": "Li6I5Br", "space_group": "C2/m", "property": "effective masses", "method": {"name": "r²SCAN+rVV10 without spin–orbit coupling or phonons, as the bare bands' conductivity masses, averaged over each edge's carriers at 300 K", "program": "The DFT code and BoltzTraP2 26.3.1", "known_error": "In our tests against HSE06 with spin–orbit coupling, r²SCAN's mean masses were 8% off for the electrons of 12 semiconductors and 13% off for the holes of nine, which were mostly too light."}, "notes": ["A carrier's mass is the harmonic mean over directions.", "The distance to the next band is the least at one k-point, among the states within 0.1 eV of the edge.", "Spin–orbit coupling on its heavy atoms can change the masses markedly.", "Coordinates of k are in the reciprocal axes of the conventional cell.", "The remaining notes are on the crystal's structure and ground state.", "The gap of a halide in r²SCAN+rVV10 is typically 25 to 35% too narrow, by our tests.", "With spin–orbit coupling a gap in r²SCAN+rVV10 is usually too narrow, so it needn't be nearer the real one than the gap without."], "caution": "Some of these results are doubtful; see the notes after them.", "values": {"electron_mass_mₑ": 0.37, "electron_masses_by_direction_mₑ": {"at 4° from a": 0.33, "along b": 0.35, "at 4° from the normal to the ab plane": 0.47}, "electron_density_of_states_mass_mₑ": 0.38, "effective_density_of_conduction_states_at_300_K_per_cm3": 5.9e+18, "conduction_bottom_at": "Γ", "distance_to_the_next_conduction_band_eV": 0.49, "hole_mass_mₑ": 1.2, "hole_masses_by_direction_mₑ": {"at 18° from the normal to the bc plane": 0.69, "along b": 1.7, "at 18° from c": 1.8}, "hole_density_of_states_mass_mₑ": 3.0, "effective_density_of_valence_states_at_300_K_per_cm3": 1.3e+20, "valence_top_at": "zone-boundary point k = (0, 1, 0)", "distance_to_the_next_valence_band_eV": 0.0}, "structure": {"cell": {"a": 7.213, "b": 12.496, "c": 7.205, "beta": 109.45}, "sites": [["Li", "4i", 0.2641, 0, 0.7433], ["Li", "8j", 0.2389, 0.3418, 0.7426], ["I", "2a", 0, 0, 0], ["I", "4g", 0, 0.334, 0], ["I", "4h", 0, 0.1671, 0.5], ["Br", "2d", 0, 0.5, 0.5]], "relaxed_in": "r²SCAN+rVV10", "starting_structure": "a calculated one from the Alexandria database"}, "ground_state": {"method": "r²SCAN+rVV10", "program": "dft", "energy_above_hull_meV_per_atom": 9, "magnetic_order": "none"}, "notes_on_the_results": {"notes": ["With spin–orbit coupling the valence top is at Γ, so the holes' masses may differ from these."]}, "run_times": {"this_property": ["r²SCAN+rVV10 single point with band energies, 6 runs (12 atoms, 36 k-points): from 7 s (bands at 258 k-points) to 23 s (bands at 320 k-points) on 16 vCPUs, summing to 87 s.", "BoltzTraP2, band interpolation and Boltzmann transport (12 atoms, 6 bands, 707 irreducible k-points): 27 s on 4 vCPUs (AMD EPYC).", "Together these used 25 vCPU-minutes."]}}